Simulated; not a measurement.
{"material": "amorphous Zr₈₂Sc₁₈ oxide", "nominal_atomic_percent": {"O": 65.64, "Sc": 6.19, "Zr": 28.18}, "how_its_cells_were_made": "The learned potential PET-MAD-S 1.6 cooled 6 melts of about 99 atoms (starting temperature 3600 to 4300 K) at 81 to 770 K/ps, with its pressure corrected to DFT's, to 45% of their starting temperature, and then to 300 K in a few ps. VASP, in r²SCAN+rVV10 without spin, then relaxed each glass's atoms and volume at 0 K. Springs kept the hot anions from pairing. So fast a quench leaves more disorder than a real glass has, and the composition may really crystallise or unmix.", "cell": "Number 1 of 6. One cell's values scatter about the glass's.", "atoms_in_the_cell": {"O": 65, "Sc": 6, "Zr": 28}, "structure": {"method": "A learned potential's quench, last relaxed in r²SCAN+rVV10 by our DFT code.", "cubic_cell_side_angstrom": 10.675, "positions_angstrom": {"O": [[8.69, 10.21, 4.48], [0.89, 8.14, 4.56], [5.2, 6.47, 9.52], [4.04, 8.73, 3.16], [4.91, 3.37, 3.32], [8.91, 2.96, 0.25], [7.21, 5.09, 4.65], [8.86, 1.24, 6.85], [9.93, 8.65, 2.21], [0.24, 0.16, 5.16], [10.08, 6.99, 6.62], [2.44, 0.59, 8.58], [2.36, 6.0, 9.25], [7.73, 1.04, 9.1], [4.78, 7.65, 6.05], [8.9, 0.08, 1.41], [3.84, 0.94, 3.23], [5.88, 8.56, 8.37], [2.31, 6.73, 3.18], [2.35, 7.21, 6.72], [1.06, 3.88, 0.06], [0.04, 1.92, 8.72], [1.54, 4.17, 2.71], [3.23, 1.18, 0.35], [7.48, 6.57, 7.0], [3.15, 9.92, 5.31], [3.79, 3.65, 1.04], [6.66, 2.72, 1.51], [3.4, 9.15, 8.25], [9.83, 5.3, 1.34], [2.92, 4.59, 4.96], [8.87, 2.8, 3.08], [4.88, 2.38, 6.63], [8.79, 7.37, 4.14], [2.49, 1.87, 5.83], [3.08, 3.31, 8.89], [5.7, 0.64, 0.3], [1.1, 7.21, 1.09], [1.25, 4.17, 6.91], [2.21, 9.34, 0.07], [9.76, 3.45, 5.74], [8.45, 9.08, 7.06], [0.6, 1.49, 1.01], [10.56, 5.42, 4.31], [0.52, 2.14, 3.73], [3.74, 6.14, 1.09], [10.67, 10.19, 9.83], [6.91, 5.18, 2.12], [7.21, 2.06, 5.08], [10.03, 5.07, 8.7], [4.7, 6.27, 3.78], [6.54, 8.61, 4.28], [4.6, 5.14, 7.53], [5.16, 0.67, 8.37], [5.72, 10.5, 6.03], [6.51, 0.17, 2.72], [7.75, 6.17, 9.79], [0.21, 9.63, 7.33], [0.23, 7.44, 9.11], [1.66, 9.96, 2.59], [7.6, 3.51, 7.71], [6.02, 4.09, 9.94], [8.22, 8.8, 9.66], [7.02, 7.88, 1.71], [4.72, 8.75, 0.32]], "Sc": [[4.1, 7.26, 7.92], [8.91, 5.8, 5.45], [0.99, 6.08, 7.56], [8.93, 7.33, 8.38], [6.51, 5.18, 8.2], [9.26, 10.53, 8.41]], "Zr": [[6.56, 6.67, 3.44], [6.55, 8.58, 6.52], [3.39, 3.71, 6.81], [1.02, 3.85, 4.8], [5.16, 10.21, 4.0], [3.98, 4.85, 10.05], [3.09, 8.04, 1.47], [7.63, 1.26, 0.42], [6.74, 1.64, 7.22], [3.07, 7.69, 4.84], [1.71, 2.09, 9.89], [9.28, 1.52, 4.81], [3.7, 0.52, 6.92], [8.05, 9.36, 2.77], [10.06, 8.99, 5.59], [0.29, 10.09, 1.13], [0.48, 5.79, 10.47], [3.5, 4.87, 2.8], [4.16, 10.43, 9.9], [1.92, 0.54, 4.13], [6.91, 3.39, 3.58], [7.64, 4.52, 0.43], [10.56, 3.21, 1.8], [6.54, 7.91, 10.31], [1.42, 9.14, 8.79], [9.7, 3.25, 7.77], [0.18, 6.96, 2.97], [4.68, 1.93, 1.64]]}}, "density": {"method": "The volume that VASP's r²SCAN+rVV10 gave after the learned potential's quench.", "known_error": "It was 4% from the measured density (root mean square) in 45 oxide glasses and dense films.", "g_per_cm3": 5.27}, "thermal_conductivity": {"method": "Calculated by the harmonic theory of Allen and Feldman, in r²SCAN+rVV10 without spin, by our plane-wave PAW DFT code. That relaxed the cell's atoms again at its volume, to 0.003 eV/Å, and found its force constants by perturbation theory, at 500 eV and Γ. They were interpolated to 4×4×4 wavevectors, with the long-ranged forces of the Born charges. A mode's diffusivity sums its couplings to the others by the heat flux, and we gave that sum's delta function a Gaussian's standard deviation of 1.2 meV, which is four spacings of the lower half of the modes. The modes have Bose–Einstein statistics, and the structure is frozen at every temperature. Anharmonicity, the long free paths of sound waves, any electrons' heat and a film's interfaces are left out.", "known_error": "It usually reads low, and it failed its check on films. For about 55 bulk oxide glasses at room temperature, it gave a median 0.8 of the measured value, and 0.65 to 1.1 for eight in ten. About a quarter of those were measured as diffusivities, which we multiplied by our own heat capacities. For 19 oxide and nitride films the median was 0.8 too, but that range was 0.5 to 1.6, and it predicted the changes between one laboratory's films no better than assuming none. In–Zn and In–Ga–Zn oxides read 0.45 to 0.75, and no oxide of Hf or Zr could be checked. Other temperatures are nearly unchecked, and the cold values can be much lower still, as Si₃N₄'s was at 100 K.", "at_300_k_w_per_m_k": 1.12, "along_x_y_and_z_at_300_k_w_per_m_k": [1.17, 1.06, 1.15], "by_temperature_w_per_m_k": {"100 K": 0.522, "150 K": 0.76, "200 K": 0.928, "250 K": 1.04, "300 K": 1.12, "400 K": 1.22, "500 K": 1.28, "600 K": 1.31}}, "dielectric_response": {"method": "Perturbation theory in r²SCAN+rVV10 by our DFT code, on a shifted 2×2×2 mesh, with the ions' part from the harmonic modes at Γ. One soft mode can dominate that part in a cell.", "known_error": "These weren't themselves checked against measurements. In 356 oxide cells both constants were a median 2% above those of a method in VASP, whose static constant erred by about 25% against measured oxides. That one was 1.6 to 1.8 times too high for five of nine films with much La or Zr, and only 0.4 to 0.6 of the four highest measured constants, those of Nb₂O₅, SrTa₂O₆, LaLuO₃ and a bismuth borate.", "electronic_dielectric_constant": 4.72, "static_dielectric_constant": 23.3, "mean_born_charges_e": {"O": -2.6, "Sc": 3.78, "Zr": 5.22}}, "notes_on_the_results": {"remarks": ["2 of the 6 melts showed Bragg peaks at first, and ended amorphous only when cooled again, faster."]}, "run_times": ["r²SCAN+rVV10 relaxation, perturbation theory with a field and Allen–Feldman sums in our DFT code (99 atoms): 529 s on 16 vCPUs (AMD EPYC)."]}